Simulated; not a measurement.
{"formula": "NiCl2", "space_group": "R-3m", "property": "relaxed structure and ground state", "method": {"name": "PBEsol", "program": "dft", "in_general": "The crystal is relaxed with density functional theory in a plane-wave PAW code, using PBEsol, a GGA functional, with spin. DFT starts from a learned potential's guess (PET-MAD or PET-OMat) where that lies near the starting structure, and from the starting structure too where the guess goes far. A few collinear magnetic orders are tried wherever a moment survives, and the relaxation keeps the starting symmetry unless such an order lowers it. All this is at 0 K, for perfectly ordered crystals, without zero-point energy, spin–orbit coupling, a Hubbard U or long-range dispersion forces."}, "values": {"volume_Å3_per_atom": 20.25, "density_g_per_cm3": 3.54, "formation_energy_eV_per_atom": -0.675, "band_gap_eV": 0.97, "least_direct_gap_eV": 1.18, "magnetic_order": "antiferromagnetic", "net_spin_moment_μB_per_formula_unit": 0.0, "largest_atomic_spin_moment_μB": 1.43}, "structure": {"cell": {"a": 3.418, "c": 18.018}, "sites": [["Ni", "3a", 0, 0, 0], ["Cl", "6c", 0, 0, 0.2619]], "relaxed_in": "PBEsol", "starting_structure": "a measured one from the Crystallography Open Database", "before_relaxation": {"space_group": "R-3m", "cell": {"a": 3.483, "c": 17.4}, "sites": [["Ni", "3a", 0, 0, 0], ["Cl", "6c", 0, 0, 0.2551]]}}, "measured": ["Measured at an unlisted temperature: a = 3.483 Å and c = 17.400 Å (Ferrari et al., Acta Crystallographica 16, 846, 1963; COD 2310380). The relaxed volume is 0.3% smaller. In the measured cell, the relaxed fractional coordinates put every atom within 0.12 Å of its measured place."], "notes_on_the_results": {"notes": ["Relaxed NiCl₂: space group R-3m, 3 atoms in the primitive cell, 20.25 Å³ per atom, 3.54 g/cm³", "Neighbours: Ni has 6 Cl at 2.36 Å [NiCl₆ octahedron, angles 87 to 93°]. Cl has 3 Ni at 2.36 Å. The shortest Ni–Ni distance is 3.42 Å.", "The strongest bonds, judged by their lengths, form layers, and the shortest contact between those is Cl–Cl at 3.96 Å.", "Formation energy: −0.675 eV per atom, from ferromagnetic fcc Ni (space group Fm-3m) and Cl₂ molecules.", "Magnetism: antiferromagnetic, with no net moment. Spins are parallel out to 5.92 Å, and opposed in all of the Ni–Ni pairs at 6.32 Å and in none at 6.84 Å. The spins form alternating (001) layers, 6.0 Å apart. The moments within atomic spheres, whose radii are about 0.4 of each atom's shortest bond and so grow with it, are Ni ±1.43, Cl ±0.22 μB.", "This is the lowest state found from nine collinear starts. On the structure relaxed from parallel spins, rougher runs with fewer k-points give the states these energies in meV per Ni, by the share of Ni–Ni pairs that are opposed: this order (none at 3.42 Å and all at 6.45 Å), −2.0; none at 3.42 Å and half at 6.45 Å, −1.0; parallel, 0; 1/3 at 3.42 Å and 1/6 at 6.45 Å, +4.1. With each relaxed and with the full k-points, this state lies 2.4 meV per Ni below parallel spins. The list leaves out further states, from +22 up.", "Band gap (PBEsol): 0.97 eV, indirect. The least direct gap is 1.18 eV. That is in the zone of the magnetic cell, which is twice as large as the crystal's primitive cell and folds its bands."]}, "run_times": {"this_calculation": ["PBEsol single point, 12 runs: from 1 s (3 atoms, 256 k-points, light settings) to 11 s (12 atoms, 64 k-points, spin-polarised, light settings) on 4 vCPUs, summing to 54 s.", "PBEsol relaxation, 3 runs (spin-polarised): from 7 s (3 atoms, 722 k-points, 2 steps) to 1.8 min (6 atoms, 361 k-points, 11 steps) on 4 vCPUs (AMD EPYC), summing to 2.1 min.", "PBEsol single point with band energies, 3 runs (6 atoms, 361 k-points, spin-polarised): from 6 s (bands at 11 k-points) to 16 s (bands at 112 k-points) on 4 vCPUs (AMD EPYC), summing to 31 s.", "Together these used 14 vCPU-minutes."]}}